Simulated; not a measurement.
{"formula": "UFeSi", "space_group": "Pnma", "property": "plasma frequency and Fermi velocity", "method": {"name": "r²SCAN", "program": "The DFT code and BoltzTraP2 26.3.1", "known_error": "In our tests on 28 metals, its plasma frequencies missed the measured ones by 13% in the median and were mostly too high, most of all in the magnets Fe and FeSn, at 1.7 and 2.6 times the measured."}, "notes": ["BoltzTraP2 interpolated the bands from 440 irreducible k-points. The sums over the Fermi surface are at 300 K, without spin–orbit coupling. The plasma frequency is Drude's, unscreened. All electrons are taken to have one mean free path λ, which isn't calculated. Correlations that make electrons heavier are left out.", "In reality an actinide's 5f bands are much changed by spin–orbit coupling and by correlation, which are left out, so these figures are only a rough guide wherever those bands reach the Fermi level.", "These are the figures of the magnetic order that is given, and can change much with that order.", "The remaining notes are on the crystal's structure and ground state.", "A partly filled 5f shell has several states in r²SCAN, and a calculation can end in one that is up to 0.1 eV per atom above the lowest, with another gap and another ranking of the magnetic orders. In our tests, r²SCAN's volumes for metals with moments on uranium ran from 4% too small to 7% too large.", "DFT can miss strong correlation in the 5f bands of uranium, so the real states at the Fermi level may be quite different.", "r²SCAN can give a metal moments that are too large, or that the real one lacks, and can choose the wrong order."], "caution": "The crystal's structure or ground state is in some doubt; see the notes after the results.", "structure": {"cell": {"a": 7.13, "b": 4.233, "c": 6.578}, "sites": [["U", "4c", 0.0214, 0.25, 0.1781], ["Fe", "4c", 0.356, 0.25, 0.944], ["Si", "4c", 0.195, 0.25, 0.6139]], "relaxed_in": "r²SCAN", "starting_structure": "a measured one from the Crystallography Open Database"}, "values": {"plasma_frequency_eV": 2.49, "rms_fermi_velocity_1e5_m_per_s": 2.38, "resistivity_times_mean_free_path_1e-16_ohm_m2": 21.3, "lowest_plasma_frequency_eV": 2.21, "highest_plasma_frequency_eV": 2.65, "resistivity_times_mean_free_path_along_best_axis_1e-16_ohm_m2": 19.7, "resistivity_times_mean_free_path_along_worst_axis_1e-16_ohm_m2": 23.1, "spin_polarisation_of_current_percent": -63}, "ground_state": {"method": "r²SCAN", "program": "dft", "energy_above_hull_meV_per_atom": 0, "magnetic_order": "ferrimagnetic", "kind_of_order_is_decided_in_this_method": false}, "notes_on_the_results": {"notes": ["The plasma frequency is 2.65 eV along c, 2.60 along a and 2.21 along b, with a root mean square of 2.49.", "The resistivity times λ is 19.7 × 10⁻¹⁶ Ω m² along c, 21.4 along b and 23.1 along a, with a harmonic mean of 21.3.", "The mean plasma frequency is 1.07 eV for the majority spin and 2.25 eV for the minority spin, which add in squares. In these sums the two spins have 0.36 and 0.33 states per eV and atom, with root-mean-square velocities of 1.42 and 3.10 × 10⁵ m/s. With one relaxation time, the current's spin polarisation is 63%, in favour of the minority spin.", "The remaining notes are on the crystal's structure and ground state.", "Started from a learned potential's guess instead, DFT relaxes the crystal into another form, with space group Pnma and 15.94 Å³ per atom, which is 3 meV per atom lower.", "The ground state's moments on uranium are the spins alone, without the orbital moments that spin–orbit coupling brings. The real moments on uranium, and their order, may be quite different, and in many such metals they vanish.", "The magnetic order is undecided, since the lowest states are too close to rank with confidence.", "Spin–orbit coupling takes the ground state's density of states at the Fermi level from 0.74 to 0.92 per eV per atom. So large a change may come from a sharp peak, and is then unreliable."]}, "run_times": {"this_property": ["r²SCAN single point with band energies, 5 runs (12 atoms, 480 k-points, spin-polarised): from 83 s (bands at 81 k-points) to 2.0 min (bands at 440 k-points) on 16 vCPUs (AMD EPYC), summing to 8.2 min.", "BoltzTraP2, band interpolation and Boltzmann transport, 3 runs (12 atoms): from 5 s (20 bands, 81 irreducible k-points) to 6 s (19 bands, 440 irreducible k-points) on 4 vCPUs (Intel Xeon), summing to 16 s.", "Together these used 2.2 vCPU-hours."]}}